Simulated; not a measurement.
{"material": "Si₀.₈₇₅Sn₀.₁₂₅/Ge on Si₀.₅Ge₀.₅(110)", "family": "junctions of silicon, germanium and tin", "design": {"substrate": "Si0.5Ge0.5", "face": "110", "first": "Si0.875Sn0.125", "second": "Ge"}, "junction": "Si₀.₈₇₅Sn₀.₁₂₅/Ge on Si₀.₅Ge₀.₅(110)", "substrate": "Si0.5Ge0.5", "face": "110", "method": "VASP. Each layer is strained to the substrate's lattice and relaxed in r²SCAN+rVV10. Its band edges are HSE06's, plus the shift that spin–orbit coupling gives the valence edge in r²SCAN. A superlattice of the two, relaxed in r²SCAN, lines them up. An alloy's conduction edge is the centre of its lowest unfolded valley. Its valence edge comes from the centre of its cell's three top levels, split again by the standard three-band formula, with its parents' calculated splitting under this strain and the cell's own strength of spin–orbit coupling.", "check_against_measurements": {"summary": "Against 19 measured junctions on (001), the barrier for holes missed by 0.10 eV on average, which passed narrowly. Most were measured by only one laboratory each, 17 have pure silicon as one side, and only three differ in tin, by up to 10%. The four barriers for electrons all join silicon to alloys with at most 35% germanium, so those in germanium-rich or tin alloys are unchecked, as are junctions of germanium with its tin alloys, the (110) face and the gaps.", "properties": {"barrier for holes": {"bar": "met", "least_change_taken_as_resolved": "0.2 eV"}, "barrier for electrons": {"bar": "missed, with only four measured junctions against the six needed, though those were 0.05 eV off on average", "least_change_taken_as_resolved": "0.2 eV"}}}, "limits": "The atoms are at rest and the interfaces abrupt. Each layer is taken as coherent and uniform, whether or not it could be grown so. This method's gaps are mostly too small, by up to about 0.3 eV in cubic III–V compounds, 0.5 in cubic II–VI ones and 0.9 in ZnO, so it can close a narrow gap that is really open. Against the centre of the top levels in cells of 256 atoms, in r²SCAN without spin–orbit coupling, an alloy's valence edge was mostly within 0.04 eV, but up to 0.12 too low in alloys of very unlike anions, whose highest, partly localised level lay up to 0.18 above it. The small cell also mixes the valleys, so the conduction edge can lie 0.3 eV above the cell's lowest level, and is then uncertain by about 0.1.", "definition": "A barrier is the step in energy that a carrier meets in passing from the first layer into the second, as the mean of the superlattice's two interfaces. For electrons it is the second layer's conduction edge less the first's, and for holes the first layer's valence edge less the second's.", "barriers_eV": {"HSE06": {"electrons": 0.326, "holes": -0.525}, "HSE06 with spin–orbit coupling": {"electrons": 0.326, "holes": -0.549}}, "alignment_as_calculated": "of type II, with electrons in the first layer and holes in the second, whose edges lie 0.22 eV apart", "first_layer": {"material": "Si0.875Sn0.125", "cell": "one special quasirandom structure of 32 atoms", "unstrained_a_by_Vegards_law_A": 5.569, "mean_strain_in_plane_percent": -0.5, "strain_along_growth_axis_percent": 0.22, "mean_tensile_stress_in_plane_GPa": -0.8, "mean_bond_lengths_A": {"Si–Si": 2.367, "Si–Sn": 2.531, "Sn–Sn": 2.686}, "band_gap_eV": {"HSE06": 0.832, "HSE06 with spin–orbit coupling": 0.771}, "HSE06_valleys_above_conduction_edge_eV": {"Δ": [0.1, 0.1, 0.0], "X": [0.15, 0.19, 0.04], "L": [0.92, 0.9, 0.84, 0.82], "Γ": [1.85]}, "splitting_of_top_two_valence_bands_from_its_parents_under_this_strain_eV": 0.042, "small_cells_own_highest_level_above_the_valence_edge_eV": 0.063, "structure_before_relaxing": {"cell_A": [[7.836, 0.0, 0.0], [0.0, 11.082, 0.0], [0.0, 0.0, 7.9]], "symbols": ["Si", "Si", "Si", "Si", "Si", "Si", "Si", "Sn", "Si", "Si", "Si", "Si", "Si", "Sn", "Si", "Sn", "Si", "Si", "Si", "Si", "Si", "Si", "Si", "Si", "Si", "Si", "Si", "Si", "Si", "Si", "Sn", "Si"], "positions_A": [[0.0, 0.0, 0.987], [0.0, 1.385, 2.962], [1.959, 2.77, 2.962], [1.959, 4.156, 0.987], [0.0, 0.0, 4.937], [0.0, 1.385, 6.912], [1.959, 2.77, 6.912], [1.959, 4.156, 4.937], [0.0, 5.541, 0.987], [0.0, 6.926, 2.962], [1.959, 8.312, 2.962], [1.959, 9.697, 0.987], [0.0, 5.541, 4.937], [0.0, 6.926, 6.912], [1.959, 8.312, 6.912], [1.959, 9.697, 4.937], [3.918, 0.0, 0.987], [3.918, 1.385, 2.962], [5.877, 2.77, 2.962], [5.877, 4.156, 0.987], [3.918, 0.0, 4.937], [3.918, 1.385, 6.912], [5.877, 2.77, 6.912], [5.877, 4.156, 4.937], [3.918, 5.541, 0.987], [3.918, 6.926, 2.962], [5.877, 8.312, 2.962], [5.877, 9.697, 0.987], [3.918, 5.541, 4.937], [3.918, 6.926, 6.912], [5.877, 8.312, 6.912], [5.877, 9.697, 4.937]]}, "structure_after_relaxing": {"cell_A": [[7.836, 0.0, 0.0], [0.0, 11.082, 0.0], [0.0, 0.0, 7.893]], "symbols": ["Si", "Si", "Si", "Si", "Si", "Si", "Si", "Sn", "Si", "Si", "Si", "Si", "Si", "Sn", "Si", "Sn", "Si", "Si", "Si", "Si", "Si", "Si", "Si", "Si", "Si", "Si", "Si", "Si", "Si", "Si", "Sn", "Si"], "positions_A": [[0.003, 0.003, 1.009], [-0.017, 1.412, 2.923], [1.974, 2.654, 2.843], [1.975, 4.096, 1.025], [-0.083, 0.131, 4.913], [-0.038, 1.384, 6.945], [1.956, 2.678, 7.024], [1.971, 4.101, 4.901], [-0.01, 5.386, 1.12], [-0.041, 6.921, 2.908], [1.958, 8.21, 2.848], [1.985, 9.707, 1.016], [-0.114, 5.52, 4.785], [0.065, 6.819, 6.939], [2.084, 8.3, 7.034], [1.978, 9.705, 4.92], [3.928, 0.025, 1.028], [3.93, 1.408, 2.925], [5.852, 2.772, 2.94], [5.857, 4.117, 1.008], [4.007, 0.154, 4.899], [3.953, 1.387, 6.946], [5.875, 2.8, 6.928], [5.846, 4.133, 4.91], [3.926, 5.486, 1.013], [3.951, 6.926, 2.925], [5.873, 8.348, 2.93], [5.87, 9.819, 1.119], [4.007, 5.619, 4.919], [3.869, 6.827, 6.951], [5.777, 8.464, 6.907], [5.866, 9.837, 4.783]]}}, "second_layer": {"material": "Ge", "cell": "four atoms", "unstrained_a_by_Vegards_law_A": 5.65, "mean_strain_in_plane_percent": -1.93, "strain_along_growth_axis_percent": 0.99, "mean_tensile_stress_in_plane_GPa": -3.6, "mean_bond_lengths_A": {"Ge–Ge": 2.423}, "band_gap_eV": {"HSE06": 0.632, "HSE06 with spin–orbit coupling": 0.548}, "HSE06_valleys_above_conduction_edge_eV": {"L": [0.36, 0.36, 0.0, 0.0], "Δ": [0.32, 0.32, 0.11], "X": [0.52, 0.52, 0.15], "Γ": [0.42]}, "r2SCAN_splitting_of_top_two_valence_bands_eV": 0.122, "structure_before_relaxing": {"cell_A": [[3.918, 0.0, 0.0], [0.0, 5.541, 0.0], [0.0, 0.0, 4.042]], "symbols": ["Ge", "Ge", "Ge", "Ge"], "positions_A": [[0.0, 0.0, 1.011], [0.0, 1.385, 3.032], [1.959, 2.77, 3.032], [1.959, 4.156, 1.011]]}, "structure_after_relaxing": {"cell_A": [[3.918, 0.0, 0.0], [0.0, 5.541, 0.0], [0.0, 0.0, 4.035]], "symbols": ["Ge", "Ge", "Ge", "Ge"], "positions_A": [[-0.0, 0.011, 1.009], [0.0, 1.374, 3.026], [1.959, 2.782, 3.026], [1.959, 4.144, 1.009]]}}, "superlattice_before_relaxing": {"cell_A": [[7.836, 0.0, 0.0], [0.0, 11.082, 0.0], [0.0, 0.0, 31.924]], "symbols": ["Si", "Si", "Si", "Si", "Si", "Si", "Si", "Sn", "Si", "Si", "Si", "Si", "Si", "Sn", "Si", "Sn", "Si", "Si", "Si", "Si", "Si", "Si", "Si", "Si", "Si", "Si", "Si", "Si", "Si", "Si", "Sn", "Si", "Si", "Si", "Si", "Si", "Si", "Si", "Si", "Sn", "Si", "Si", "Si", "Si", "Si", "Sn", "Si", "Sn", "Si", "Si", "Si", "Si", "Si", "Si", "Si", "Si", "Si", "Si", "Si", "Si", "Si", "Si", "Sn", "Si", "Ge", "Ge", "Ge", "Ge", "Ge", "Ge", "Ge", "Ge", "Ge", "Ge", "Ge", "Ge", "Ge", "Ge", "Ge", "Ge", "Ge", "Ge", "Ge", "Ge", "Ge", "Ge", "Ge", "Ge", "Ge", "Ge", "Ge", "Ge", "Ge", "Ge", "Ge", "Ge", "Ge", "Ge", "Ge", "Ge", "Ge", "Ge", "Ge", "Ge", "Ge", "Ge", "Ge", "Ge", "Ge", "Ge", "Ge", "Ge", "Ge", "Ge", "Ge", "Ge", "Ge", "Ge", "Ge", "Ge", "Ge", "Ge", "Ge", "Ge", "Ge", "Ge", "Ge", "Ge"], "positions_A": [[0.003, 0.003, 1.009], [7.819, 1.412, 2.923], [1.974, 2.654, 2.843], [1.975, 4.096, 1.025], [7.753, 0.131, 4.913], [7.798, 1.384, 6.945], [1.956, 2.678, 7.024], [1.971, 4.101, 4.901], [7.826, 5.386, 1.12], [7.796, 6.921, 2.908], [1.958, 8.21, 2.848], [1.985, 9.707, 1.016], [7.722, 5.52, 4.785], [0.065, 6.819, 6.939], [2.084, 8.3, 7.034], [1.978, 9.705, 4.92], [3.928, 0.025, 1.028], [3.93, 1.408, 2.925], [5.852, 2.772, 2.94], [5.857, 4.117, 1.008], [4.007, 0.154, 4.899], [3.953, 1.387, 6.946], [5.875, 2.8, 6.928], [5.846, 4.133, 4.91], [3.926, 5.486, 1.013], [3.951, 6.926, 2.925], [5.873, 8.348, 2.93], [5.87, 9.819, 1.119], [4.007, 5.619, 4.919], [3.869, 6.827, 6.951], [5.777, 8.464, 6.907], [5.866, 9.837, 4.783], [0.003, 0.003, 8.902], [7.819, 1.412, 10.816], [1.974, 2.654, 10.736], [1.975, 4.096, 8.918], [7.753, 0.131, 12.806], [7.798, 1.384, 14.837], [1.956, 2.678, 14.916], [1.971, 4.101, 12.794], [7.826, 5.386, 9.013], [7.796, 6.921, 10.801], [1.958, 8.21, 10.741], [1.985, 9.707, 8.909], [7.722, 5.52, 12.677], [0.065, 6.819, 14.831], [2.084, 8.3, 14.927], [1.978, 9.705, 12.813], [3.928, 0.025, 8.921], [3.93, 1.408, 10.817], [5.852, 2.772, 10.832], [5.857, 4.117, 8.901], [4.007, 0.154, 12.792], [3.953, 1.387, 14.839], [5.875, 2.8, 14.82], [5.846, 4.133, 12.803], [3.926, 5.486, 8.906], [3.951, 6.926, 10.818], [5.873, 8.348, 10.823], [5.87, 9.819, 9.012], [4.007, 5.619, 12.812], [3.869, 6.827, 14.843], [5.777, 8.464, 14.8], [5.866, 9.837, 12.676], [0.0, 0.011, 16.794], [0.0, 1.374, 18.811], [1.959, 2.782, 18.811], [1.959, 4.144, 16.794], [0.0, 0.011, 20.829], [0.0, 1.374, 22.846], [1.959, 2.782, 22.846], [1.959, 4.144, 20.829], [0.0, 0.011, 24.863], [0.0, 1.374, 26.88], [1.959, 2.782, 26.88], [1.959, 4.144, 24.863], [0.0, 0.011, 28.898], [0.0, 1.374, 30.915], [1.959, 2.782, 30.915], [1.959, 4.144, 28.898], [0.0, 5.552, 16.794], [0.0, 6.915, 18.811], [1.959, 8.323, 18.811], [1.959, 9.685, 16.794], [0.0, 5.552, 20.829], [0.0, 6.915, 22.846], [1.959, 8.323, 22.846], [1.959, 9.685, 20.829], [0.0, 5.552, 24.863], [0.0, 6.915, 26.88], [1.959, 8.323, 26.88], [1.959, 9.685, 24.863], [0.0, 5.552, 28.898], [0.0, 6.915, 30.915], [1.959, 8.323, 30.915], [1.959, 9.685, 28.898], [3.918, 0.011, 16.794], [3.918, 1.374, 18.811], [5.877, 2.782, 18.811], [5.877, 4.144, 16.794], [3.918, 0.011, 20.829], [3.918, 1.374, 22.846], [5.877, 2.782, 22.846], [5.877, 4.144, 20.829], [3.918, 0.011, 24.863], [3.918, 1.374, 26.88], [5.877, 2.782, 26.88], [5.877, 4.144, 24.863], [3.918, 0.011, 28.898], [3.918, 1.374, 30.915], [5.877, 2.782, 30.915], [5.877, 4.144, 28.898], [3.918, 5.552, 16.794], [3.918, 6.915, 18.811], [5.877, 8.323, 18.811], [5.877, 9.685, 16.794], [3.918, 5.552, 20.829], [3.918, 6.915, 22.846], [5.877, 8.323, 22.846], [5.877, 9.685, 20.829], [3.918, 5.552, 24.863], [3.918, 6.915, 26.88], [5.877, 8.323, 26.88], [5.877, 9.685, 24.863], [3.918, 5.552, 28.898], [3.918, 6.915, 30.915], [5.877, 8.323, 30.915], [5.877, 9.685, 28.898]]}, "superlattice_after_relaxing": {"cell_A": [[7.836, 0.0, 0.0], [0.0, 11.082, 0.0], [0.0, 0.0, 31.924]], "symbols": ["Si", "Si", "Si", "Si", "Si", "Si", "Si", "Sn", "Si", "Si", "Si", "Si", "Si", "Sn", "Si", "Sn", "Si", "Si", "Si", "Si", "Si", "Si", "Si", "Si", "Si", "Si", "Si", "Si", "Si", "Si", "Sn", "Si", "Si", "Si", "Si", "Si", "Si", "Si", "Si", "Sn", "Si", "Si", "Si", "Si", "Si", "Sn", "Si", "Sn", "Si", "Si", "Si", "Si", "Si", "Si", "Si", "Si", "Si", "Si", "Si", "Si", "Si", "Si", "Sn", "Si", "Ge", "Ge", "Ge", "Ge", "Ge", "Ge", "Ge", "Ge", "Ge", "Ge", "Ge", "Ge", "Ge", "Ge", "Ge", "Ge", "Ge", "Ge", "Ge", "Ge", "Ge", "Ge", "Ge", "Ge", "Ge", "Ge", "Ge", "Ge", "Ge", "Ge", "Ge", "Ge", "Ge", "Ge", "Ge", "Ge", "Ge", "Ge", "Ge", "Ge", "Ge", "Ge", "Ge", "Ge", "Ge", "Ge", "Ge", "Ge", "Ge", "Ge", "Ge", "Ge", "Ge", "Ge", "Ge", "Ge", "Ge", "Ge", "Ge", "Ge", "Ge", "Ge", "Ge", "Ge"], "positions_A": [[-0.019, -0.043, 1.046], [7.798, 1.417, 2.907], [1.959, 2.657, 2.747], [1.952, 4.202, 0.992], [7.75, 0.153, 4.897], [7.797, 1.397, 6.922], [1.954, 2.688, 6.987], [1.975, 4.078, 4.839], [7.815, 5.526, 1.0], [7.783, 6.943, 2.879], [1.953, 8.204, 2.838], [1.95, 9.701, 1.021], [7.725, 5.503, 4.727], [0.069, 6.826, 6.873], [2.084, 8.315, 6.993], [1.979, 9.734, 4.884], [3.925, -0.058, 1.024], [3.942, 1.416, 2.86], [5.858, 2.802, 2.916], [5.875, 4.186, 1.016], [4.001, 0.195, 4.859], [3.951, 1.402, 6.915], [5.875, 2.809, 6.904], [5.841, 4.135, 4.894], [3.929, 5.52, 1.048], [3.954, 6.943, 2.944], [5.867, 8.363, 2.893], [5.874, 9.702, 0.975], [4.001, 5.614, 4.907], [3.863, 6.836, 6.92], [5.775, 8.471, 6.844], [5.857, 9.874, 4.729], [0.002, 0.008, 8.862], [7.821, 1.421, 10.766], [1.973, 2.668, 10.698], [1.972, 4.113, 8.878], [7.752, 0.131, 12.742], [7.794, 1.405, 14.742], [1.959, 2.654, 14.863], [1.973, 4.117, 12.763], [7.826, 5.406, 8.963], [7.799, 6.932, 10.759], [1.959, 8.221, 10.704], [1.983, 9.716, 8.871], [7.723, 5.53, 12.636], [0.056, 6.835, 14.792], [2.089, 8.28, 14.876], [1.979, 9.713, 12.779], [3.928, 0.029, 8.876], [3.93, 1.419, 10.765], [5.854, 2.779, 10.783], [5.858, 4.134, 8.863], [4.01, 0.155, 12.731], [3.966, 1.412, 14.751], [5.882, 2.807, 14.734], [5.849, 4.149, 12.74], [3.925, 5.498, 8.869], [3.95, 6.939, 10.769], [5.874, 8.353, 10.78], [5.871, 9.82, 8.962], [4.013, 5.626, 12.748], [3.881, 6.845, 14.759], [5.778, 8.485, 14.776], [5.867, 9.843, 12.635], [0.023, 0.055, 16.75], [0.028, 1.371, 18.817], [1.975, 2.784, 18.902], [1.986, 4.036, 16.83], [0.001, -0.008, 20.837], [0.001, 1.361, 22.864], [1.962, 2.772, 22.883], [1.959, 4.165, 20.888], [0.001, 0.008, 24.899], [-0.002, 1.364, 26.93], [1.96, 2.77, 26.919], [1.961, 4.128, 24.904], [-0.0, 0.013, 28.962], [0.007, 1.355, 31.01], [1.957, 2.806, 30.971], [1.958, 4.128, 28.931], [0.008, 5.41, 16.918], [0.015, 6.895, 18.843], [1.966, 8.332, 18.816], [1.997, 9.698, 16.789], [-0.002, 5.566, 20.883], [-0.003, 6.904, 22.908], [1.959, 8.307, 22.887], [1.957, 9.657, 20.862], [-0.0, 5.535, 24.915], [-0.004, 6.903, 26.928], [1.958, 8.313, 26.92], [1.96, 9.677, 24.901], [-0.001, 5.542, 28.944], [0.003, 6.897, 30.966], [1.954, 8.341, 30.973], [1.957, 9.676, 28.938], [3.919, 0.102, 16.795], [3.901, 1.364, 18.873], [5.87, 2.743, 18.829], [5.856, 4.069, 16.782], [3.923, -0.028, 20.866], [3.921, 1.359, 22.875], [5.878, 2.775, 22.865], [5.884, 4.139, 20.836], [3.918, 0.008, 24.906], [3.918, 1.363, 26.93], [5.875, 2.776, 26.93], [5.876, 4.127, 24.899], [3.913, 0.013, 28.957], [3.903, 1.352, 31.001], [5.872, 2.774, 31.001], [5.874, 4.126, 28.962], [3.915, 5.512, 16.752], [3.912, 6.894, 18.784], [5.88, 8.302, 18.855], [5.871, 9.805, 16.954], [3.927, 5.558, 20.837], [3.925, 6.904, 22.877], [5.881, 8.314, 22.909], [5.885, 9.65, 20.882], [3.919, 5.54, 24.901], [3.92, 6.902, 26.93], [5.876, 8.319, 26.929], [5.877, 9.682, 24.915], [3.914, 5.547, 28.961], [3.908, 6.898, 31.001], [5.875, 8.314, 30.959], [5.874, 9.679, 28.946]]}, "run_times": ["r²SCAN+rVV10 relaxation of a strained layer in VASP, 2 runs (4 to 32 atoms): 152 to 937 s each on 16 vCPUs (AMD EPYC, Intel Xeon).", "r²SCAN and HSE06 levels of a strained layer in VASP, 2 runs (4 to 32 atoms): 218 to 769 s each on 16 vCPUs (AMD EPYC, Intel Xeon).", "r²SCAN levels of a strained layer, without and with spin–orbit coupling, in VASP, 2 runs (4 to 32 atoms): 52 to 248 s each on 16 vCPUs (AMD EPYC).", "r²SCAN relaxation of the superlattice in VASP (128 atoms): 1,865 s on 60 vCPUs (AMD EPYC)."]}